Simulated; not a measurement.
{"formula": "Ba2ScNpO6", "space_group": "Fm-3m", "property": "Bader charges", "method": {"name": "r²SCAN+U (U = 1 eV on Np), with Bader's analysis of the density", "program": "our DFT code", "known_error": "In our tests on over 100 crystals, our DFT code's and VASP's mean charges of an element differed by 0.01 e in the median, and by about 0.3 e at most, in perchlorates, where our DFT code's match a calculation with all the electrons."}, "notes": ["A Bader charge is not an oxidation state: in a salt it's usually smaller, and in an alloy it also counts how the atoms share the space.", "Our own script averages the atoms' charges, and gives any maximum of the density on a bond between two like atoms of a non-metal or metalloid to those atoms.", "The values leave out spin–orbit coupling.", "The remaining notes are on the crystal's structure and ground state.", "The ground state's moments on neptunium are the spins alone, without the orbital moments that spin–orbit coupling brings. The real moments on neptunium, and their order, may be quite different, or they may vanish.", "With spin–orbit coupling a gap in r²SCAN+U is usually too narrow, so it needn't be nearer the real one than the gap without.", "r²SCAN+U can choose the wrong magnetic order, or give one to a crystal that really has none."], "caution": "The crystal's structure or ground state is in some doubt; see the notes after the results.", "values": {"mean_charges_e": {"Ba": 1.59, "Sc": 2.1, "Np": 2.63, "O": -1.32}, "mean_basin_volumes_Å3": {"Ba": 23.1, "Sc": 8.3, "Np": 14.3, "O": 14.0}}, "structure": {"cell": {"a": 8.491}, "sites": [["Ba", "8c", 0.25, 0.25, 0.25], ["Sc", "4a", 0, 0, 0], ["Np", "4b", 0.5, 0.5, 0.5], ["O", "24e", 0.2483, 0, 0]], "relaxed_in": "r²SCAN+U (U = 1 eV on Np)", "starting_structure": "a guess, made by putting other elements into another crystal's structure, and relaxing or resizing it with learned potentials"}, "ground_state": {"method": "r²SCAN+U", "program": "our DFT code", "energy_above_hull_meV_per_atom": 0, "magnetic_order": "antiferromagnetic"}, "notes_on_the_results": {"notes": ["The remaining notes are on the crystal's structure and ground state.", "An order of the f orbitals strains the crystal by up to 0.4% and shifts atoms by up to 0.01 Å, which is averaged out in the structure that is given."]}, "run_times": {"this_property": ["Our DFT code, r²SCAN+U single point with Bader charges (20 atoms, 200 k-points, spin-polarised): 50 s on 16 vCPUs (Intel Xeon)."]}}